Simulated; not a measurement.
{"formula": "FeRhIrPt", "space_group": "Pmmm", "property": "magnetic ground state among collinear orders", "method": {"name": "r²SCAN", "program": "dft", "known_error": "On metals of V to Ni other than oxides and halides in our tests, it told rightly whether a magnet has a net moment or is an antiferromagnet in 82 of 96, made strong magnets' net moments 14% too large on average, and gave moments to 13 of 22 that have no magnetic order. Its competing phases and elements may have used any of our builds. Put on one zero, their energies agreed within 0.13 meV per atom in nine of ten, but about one magnetic run in fifty ended in another state."}, "notes": ["The moments are spins alone, and a site's is that within a sphere whose radius is about 0.4 of its atom's shortest bond.", "The values with spin–orbit coupling rest on a further run, with no atom moved and the spins started along c. All the others leave it out.", "r²SCAN puts the magnetic metals Cr, Fe and Co too low in energy beside many of their compounds, so one that has been made can seem unstable, most of all where that element is among its competing phases.", "Plain r²SCAN's moments in the antiferromagnetic metals that we tested were about right where the measured ones are large, but 1 to 2 μB too high where those are about 2 μB or less. Plain r²SCAN also gives moments, small or large, to many metals that have no magnetic order."], "caution": "Some of these results are doubtful; see the notes after them.", "structure": {"cell": {"a": 3.762, "b": 3.825, "c": 3.875}, "sites": [["Fe", "1a", 0, 0, 0], ["Rh", "1d", 0.5, 0, 0.5], ["Ir", "1f", 0.5, 0.5, 0], ["Pt", "1g", 0, 0.5, 0.5]], "relaxed_in": "r²SCAN", "starting_structure": "a calculated one from the Alexandria database"}, "values": {"magnetic_order": "antiferromagnetic", "kind_of_order_is_decided_in_this_method": false, "net_moment_μB_per_formula_unit": 0.0, "site_moments_μB": {"Fe": [3.41, -3.41]}, "with_spin_orbit": {"sizes_of_spin_moments_μB": {"Fe": 3.39}}, "without_it_on_the_same_k_points": {"sizes_of_spin_moments_μB": {"Fe": 3.41}}, "list_of_orders": [{"order": "parallel spins", "energy_meV_per_magnetic_atom": 0}, {"order": "the ground state's order (spins opposed in none of the Fe–Fe pairs at 3.78 Å, all at 3.82 Å and all at 3.86 Å)", "energy_meV_per_magnetic_atom": 0.3}, {"order": "spins opposed in all of the Fe–Fe pairs at 3.78 Å, none at 3.82 Å and all at 3.86 Å", "energy_meV_per_magnetic_atom": 8.3}, {"order": "spins opposed in none of the Fe–Fe pairs at 3.78 Å, all at 3.82 Å and none at 3.86 Å", "energy_meV_per_magnetic_atom": 28}]}, "ground_state": {"method": "r²SCAN", "program": "dft", "energy_above_hull_meV_per_atom": 32}, "notes_on_the_results": {"notes": ["By their coarse meshes of k-points, the list's energies can be several meV off.", "The magnetic order is undecided, since the lowest states are too close to rank with confidence. One of them has a net moment of 4.2 μB per formula unit, and the values are for another. Spins are parallel out to 3.76 Å, and opposed in all of the Fe–Fe pairs at 3.83 Å and in all at 3.87 Å. The spins form alternating (011) layers, 2.7 Å apart.", "This is the lowest state found from 11 collinear starts. The list's distances and energies, per Fe, are from rougher runs with fewer k-points, on the structure relaxed from parallel spins. With the two compared states relaxed and with the full k-points, this state lies 0.4 meV per Fe below parallel spins. The list leaves out further states, from +32 up."]}}